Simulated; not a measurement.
{"formula": "HfPt5Al", "space_group": "P4/mmm", "property": "orbital make-up of the electronic states", "method": {"name": "r²SCAN, with Löwdin's projections of the states", "program": "our DFT code", "known_error": "In our tests on 61 crystals, our DFT code and VASP agreed within 0.05 eV on a centre and 1 point on a share nine times in ten, but another choice of orbitals often changes a share by 10 to 60% of itself, and typically moves a centre by 0.1 eV, or by 0.3 for an early metal's d and 0.7 for a metal's p."}, "notes": ["Our DFT code projects the states on free atoms' orbitals, made orthogonal by Löwdin's method, and our own script averages over energy, so counts and shares are approximate.", "A shell's centre is the mean energy of the middle 80% of its filled states, over all its element's atoms, and its marks are the means around their 10% and 90% points. Its count includes its share of the bonds, so a formally empty shell has one too.", "Energies are from the Fermi level, and states are counted down to −12 eV, or −17 for Hf 5d and Al 3p. A shell may have gaps between its marks, so its centre is a mean and needn't be a level. Weight in a distant band can pull a mark far out, and the centre too.", "Densities of states are of both spins, and are converged to about 5%, except beside narrow peaks and in dips. Those at the Fermi level are averaged over about 0.1 eV, so beside a steep edge they take in its tail.", "The rest of the states lies in shells that aren't named, such as most elements' outer s, or in no orbital, as between the atoms. Most metals' empty p shells aren't projected on, so their neighbours' counts and shares take in part of that weight.", "These states are calculated without spin–orbit coupling, which would split Hf 5d and Pt 5d."], "values": {"filled_shells": {"Hf 5d": {"electrons_per_atom": 2.9, "centre_eV": -3.54, "lower_mark_eV": -6.0, "upper_mark_eV": -0.9}, "Pt 5d": {"electrons_per_atom": 9.0, "centre_eV": -3.32, "lower_mark_eV": -5.6, "upper_mark_eV": -1.2}, "Al 3p": {"electrons_per_atom": 2.3, "centre_eV": -3.84, "lower_mark_eV": -7.0, "upper_mark_eV": -0.9}}, "states_at_the_fermi_level_per_eV_per_atom": 0.29, "mean_states_per_eV_per_atom_in_ranges_from_the_fermi_level": {"−1.5 to 0 eV": 0.78, "−0.3 to 0 eV": 0.4, "0 to 0.3 eV": 0.21, "0 to 1.5 eV": 0.16}, "shares_at_the_fermi_level_percent": {"Pt 5d": 66, "Hf 5d": 9, "Al 3p": 7, "the rest": 19}, "states_at_the_fermi_level_per_eV_per_atom_of_its_element": {"Hf 5d": 0.18, "Pt 5d": 0.27, "Al 3p": 0.13}}, "structure": {"cell": {"a": 3.996, "c": 7.073}, "sites": [["Hf", "1a", 0, 0, 0], ["Pt", "1c", 0.5, 0.5, 0], ["Pt", "4i", 0, 0.5, 0.2836], ["Al", "1d", 0.5, 0.5, 0.5]], "relaxed_in": "r²SCAN", "starting_structure": "a calculated one from the Alexandria database"}, "ground_state": {"method": "r²SCAN", "program": "our DFT code", "energy_above_hull_meV_per_atom": 16, "magnetic_order": "none"}, "notes_on_the_results": {"notes": ["Within 1.5 eV of the Fermi level the density of states, per eV and atom and averaged over about 0.1 eV, is highest (1.11) at −1.20 eV. Within 1.5 eV of the Fermi level it is lowest (0.057) at +0.75 eV."]}, "run_times": {"this_property": ["Our DFT code, r²SCAN single point with density of states (7 atoms, 405 k-points, 2,890-point k-mesh for the density of states): 43 s on 4 vCPUs (AMD EPYC)."]}}